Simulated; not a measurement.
{"formula": "SrIn2Se4", "space_group": "Fddd", "property": "point defect", "of": {"defect": "In vacancy", "site": ["In", "32h", 0.0883, 0.0001, 0.9458]}, "method": {"name": "HSE06 supercell at one k-point, with the atoms held where r²SCAN+rVV10 left them after a search in PBEsol, and corrected for its size", "program": "VASP 6.6.1, with our DFT code for the band gap and the permittivities, and pydefect 0.10.1 for the correction", "known_error": "This sort of defect wasn't checked systematically, but donors' levels deeper than 0.1 eV were 0.3 eV from measured ones on average, and anion vacancies' 0.5 eV; it binds localised holes less deeply than our study in r²SCAN, by up to 2 eV in the widest gaps."}, "notes": ["Charges from +3 to −3 were calculated, in a supercell of 56 atoms whose images lie 12.9 Å apart. There, at one mean-value k-point, away from Γ, VASP relaxed 47 defect structures with PBEsol, and then, with r²SCAN+rVV10, the best at each charge that the defect held. A relaxation stops, often at its first step in the second functional, once it is predicted to gain under 4 meV more in the first or 8 meV in the second, and that gain is counted. One that runs out of steps may have up to 50 meV left. The size correction (after Kumagai and Oba) uses a static permittivity of 8.7 to 11.7 by axis. Of two sites it is on the one that is lowest at a charge of −3, by 0.29 eV in PBEsol. Its other charges were started only there, and on another site its levels may differ.", "VASP then ran HSE06 on six of the defect's structures and on the perfect cell, with the atoms held. Those are the states that were stable in r²SCAN or might become so, and the hybrid hasn't tested any other charge. The valence-band top is the perfect cell's highest level, moved by r²SCAN's step from its k-point to the true top, and the gap of 2.6 eV is HSE06's by our DFT code.", "At a charge of −1 or above, the vacancy's holes can bond the anions around it in many ways. So further starting structures brought those anions together, or moved one towards the empty site. The most promising new structures, if any, were also relaxed in r²SCAN+rVV10, and count where it finds them clearly lower. A still lower one isn't ruled out.", "Only the nearest neighbours are listed, so longer bonds may be left out.", "The remaining notes are on the crystal's structure and ground state.", "The gap in r²SCAN+rVV10 is typically 20 to 30% too narrow, by our tests."], "caution": "Some of these results are doubtful; see the notes after them.", "values": {"host_band_gap_eV": 2.55, "stable_charges": [1, -1, -3], "further_charges_may_be_stable": true, "transition_levels": [{"charges": "+1/-1", "above_valence_band_eV": 1.23, "below_conduction_band_eV": 1.32}, {"charges": "-1/-3", "above_valence_band_eV": 1.78, "below_conduction_band_eV": 0.77}]}, "structure": {"origin_choice": 2, "cell": {"a": 13.551, "b": 21.907, "c": 21.977}, "sites": [["Sr", "8a", 0.125, 0.125, 0.125], ["Sr", "8b", 0.125, 0.125, 0.625], ["Sr", "16f", 0.125, 0.3722, 0.125], ["In", "32h", 0.0883, 0.0001, 0.9458], ["In", "32h", 0.1248, 0.2506, 0.4888], ["Se", "32h", 0.0014, 0.0901, 0.4999], ["Se", "32h", 0.0012, 0.3409, 0.2498], ["Se", "32h", 0.0094, 0.0014, 0.1577], ["Se", "32h", 0.0178, 0.2514, 0.5889]], "relaxed_in": "r²SCAN+rVV10", "starting_structure": "a calculated one from the Materials Project"}, "ground_state": {"method": "r²SCAN+rVV10", "program": "our DFT code", "energy_above_hull_meV_per_atom": 0, "magnetic_order": "none"}, "notes_on_the_results": {"notes": ["As the Fermi level rises through the gap, the defect's charge goes from +1 to −1, then −3. (+1/−1) lies 1.23 eV above the valence-band top and 1.32 eV below the conduction-band bottom. It takes more than one electron at once (negative U), and there the charge 0 lies 0.31 eV higher. (−1/−3) lies 1.78 eV above the valence-band top and 0.77 eV below the conduction-band bottom. It takes more than one electron at once (negative U), and there the charge −2 lies 0.16 eV higher.", "Counting from the valence-band top, the study from r²SCAN+rVV10's energies, in the same gap, has (+1/−1) at 1.11 eV; (−1/−2) unsettled at 1.43 eV; (−2/−3) at 1.85 eV. That study's energy at a charge of −2 isn't plain r²SCAN's, whose self-interaction tends to spread a carrier. The trapped hole's energy is taken from its orbital, as calculated in the same structure without that carrier.", "At a charge of −3, its 4 nearest Se (at first 2.55 to 2.63 Å away) move by up to 0.4 Å outwards and 0.1 Å inwards. At a charge of −1, one Se atom nearby moves 1.3 Å towards the site, and then has 1 Se at 2.39 Å and 1 In at 2.73 Å. At a charge of +1, one Se atom nearby moves 2.5 Å, into the empty site, and then has 2 Se at 2.38 Å.", "With self-interaction taken out, the study in r²SCAN traps a hole 1.85 eV from the valence-band top, at a charge of −2. Methods can differ by half an eV or more on such a carrier, even on one structure.", "The study in r²SCAN has these doubts, which the hybrid hasn't tested. With the Fermi level at the valence-band top, Se on In's site and a distant vacancy of Se together cost 0.6 eV less, so there this vacancy may turn into such a pair.", "HSE06 often makes so wide a gap too narrow, by a few tenths of an eV or, in the widest, by over 2 eV, so levels may lie further from one edge or both than is given, and one just inside the true gap may be missed."]}, "run_times": {"this_property": ["Our DFT code, r²SCAN single point, 2 runs (56 atoms): 53 s (2×2×2 k-mesh) and 74 s (3×3×3 k-mesh) on 4 vCPUs (Intel Xeon 6975P-C).", "Our DFT code, r²SCAN single point with band energies, 3 runs (56 atoms): from 82 s (3×3×3 k-mesh, bands at 4 k-points) to 6.0 min (2×2×2 k-mesh, bands at 12 k-points) on 4 vCPUs, summing to 11 min.", "Our DFT code, HSE06 single point with band energies (56 atoms, 4 k-points, bands at 2 k-points): 10 min on 32 vCPUs (AMD EPYC).", "Our DFT code, r²SCAN DFPT Γ-point phonons, permittivity and Born charges with their ground state (56 atoms, 16 k-points, further k-points of its own for the field's response): 14 min on 16 vCPUs (AMD EPYC).", "pydefect, finite-size charge corrections, 68 runs: 2 to 3 s each on 4 vCPUs, summing to 2.3 min.", "Its runs, timed or not, include those on the perfect crystal, and the semilocal search for the defect's structures."]}}